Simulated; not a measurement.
{"formula": "BaAgTeF", "space_group": "P4/nmm", "property": "core-level shift in X-ray photoemission", "of": {"line": "Te 3d", "reference": "NiTe₂, in space group 164"}, "method": {"name": "r²SCAN without spin–orbit coupling, with a core electron taken out of one atom in a supercell of 64 atoms, and the valence electrons relaxed (ΔSCF). Our own script subtracts the reference crystal's result", "program": "VASP 6.6.1, with our DFT code and pydefect 0.10.1 for a charged supercell's images", "known_error": "Our only tests on halides were five lines of Cl, Br and I, whose shifts lay from 0.3 eV below rough measured ones to 1.7 above them, and in oxides with a gap most shifts were about 1 eV too high."}, "notes": ["The hole leaves the supercell charged. The screening part includes a correction of +0.31 eV for its periodic images, with the electrons' permittivity of 4.8 to 6.2 that our DFT code gives in r²SCAN.", "Counted from the valence band's top, as the known error's measurements of such crystals are too, a shift tells as much of that top as of the atom's charge. Counted from the Fermi level, as most spectra are, the line would lie higher by up to that top's real distance from the conduction band. The top is r²SCAN's, whose error differs between kinds of state, so a small shift between two crystals with unlike tops may be the functional's.", "If the valence band's top is mainly of the p states of Te, spin–orbit coupling would raise it, and the shift with it, by tenths of an eV.", "A positive shift is a higher binding energy than the reference's. The initial-state part is from the level's depth in the ground state, and the screening part is positive where the hole is screened less well than in the reference. Satellites, vibrations and surfaces are left out.", "The level's depth is from the crystal's own cell, and the screening part from two runs of the supercell with the same settings, with the hole and without. There the hole's atom is a species of its own, and the others may have softer PAW files.", "The reference was calculated at its measured structure.", "The remaining notes are on the crystal's structure and ground state.", "r²SCAN+rVV10 puts Cu's and Ag's filled d levels too high, so such a compound's gap is typically 0.6 to 1.1 eV too narrow, and can close.", "With spin–orbit coupling a gap in r²SCAN+rVV10 is usually too narrow, so it needn't be nearer the real one than the gap without."], "structure": {"origin_choice": 2, "cell": {"a": 4.529, "c": 9.544}, "sites": [["Ag", "2a", 0.75, 0.25, 0], ["Ba", "2c", 0.25, 0.25, 0.3538], ["Te", "2c", 0.25, 0.25, 0.8129], ["F", "2b", 0.75, 0.25, 0.5]], "relaxed_in": "r²SCAN+rVV10", "starting_structure": "a calculated one from the Materials Project"}, "values": {"binding_energy_from_the_valence_band_top_eV": 572.24, "binding_energy_shift_eV": -0.38, "initial_state_part_eV": -1.41, "screening_part_eV": 1.03, "counted_from": "the valence band's top", "reference_counted_from": "the Fermi level"}, "ground_state": {"method": "r²SCAN+rVV10", "program": "our DFT code", "energy_above_hull_meV_per_atom": 0, "magnetic_order": "none"}, "run_times": {"this_property": ["Our DFT code, r²SCAN DFPT permittivity and Born charges with their ground state (8 atoms, 100 k-points, further k-points of its own for the field's response): 17 s on 16 vCPUs (AMD EPYC).", "pydefect, image-charge correction: 1 s on 4 vCPUs (Intel Xeon).", "Its runs, timed or not, include those on its reference."]}}